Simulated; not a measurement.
{"formula": "ScNbRu2", "space_group": "Fm-3m", "property": "orbital make-up of the electronic states", "method": {"name": "r²SCAN, with Löwdin's projections of the states", "program": "our DFT code", "known_error": "In our tests on 61 crystals, our DFT code and VASP agreed within 0.05 eV on a centre and 1 point on a share nine times in ten, but another choice of orbitals often changes a share by 10 to 60% of itself, and typically moves a centre by 0.1 eV, or by 0.3 for an early metal's d and 0.7 for a metal's p."}, "notes": ["Our DFT code projects the states on free atoms' orbitals, made orthogonal by Löwdin's method, and our own script averages over energy, so counts and shares are approximate.", "A shell's centre is the mean energy of the middle 80% of its filled states, over all its element's atoms, and its marks are the means around their 10% and 90% points. Its count includes its share of the bonds, so a formally empty shell has one too.", "Energies are from the Fermi level, and states are counted down to −12 eV, or −17 for Sc 3d and Nb 4d. A shell may have gaps between its marks, so its centre is a mean and needn't be a level. Weight in a distant band can pull a mark far out, and the centre too.", "Densities of states are of both spins, and are converged to about 5%, except beside narrow peaks and in dips. Those at the Fermi level are averaged over about 0.1 eV, so beside a steep edge they take in its tail.", "The rest of the states lies in shells that aren't named, such as most elements' outer s, or in no orbital, as between the atoms. Most metals' empty p shells aren't projected on, so their neighbours' counts and shares take in part of that weight.", "The d shell of Sc is wide enough to take in part of the neighbours' states, so its weight in the filled states and at the Fermi level can be too high."], "structure": {"cell": {"a": 6.337}, "sites": [["Sc", "4a", 0, 0, 0], ["Nb", "4b", 0.5, 0.5, 0.5], ["Ru", "8c", 0.25, 0.25, 0.25]], "relaxed_in": "r²SCAN", "starting_structure": "a calculated one from the Materials Project"}, "values": {"filled_shells": {"Sc 3d": {"electrons_per_atom": 1.8, "centre_eV": -2.83, "lower_mark_eV": -4.6, "upper_mark_eV": -1.2}, "Nb 4d": {"electrons_per_atom": 4.0, "centre_eV": -3.19, "lower_mark_eV": -4.7, "upper_mark_eV": -1.1}, "Ru 4d": {"electrons_per_atom": 7.4, "centre_eV": -2.96, "lower_mark_eV": -4.5, "upper_mark_eV": -1.5}}, "states_at_the_fermi_level_per_eV_per_atom": 0.13, "mean_states_per_eV_per_atom_in_ranges_from_the_fermi_level": {"−1.5 to 0 eV": 0.49, "−0.3 to 0 eV": 0.082, "0 to 0.3 eV": 0.25, "0 to 1.5 eV": 1.11}, "shares_at_the_fermi_level_percent": {"Ru 4d": 41, "Nb 4d": 28, "Sc 3d": 13, "the rest": 18}, "states_at_the_fermi_level_per_eV_per_atom_of_its_element": {"Sc 3d": 0.064, "Nb 4d": 0.14, "Ru 4d": 0.11}}, "ground_state": {"method": "r²SCAN", "program": "our DFT code", "energy_above_hull_meV_per_atom": 0, "magnetic_order": "none"}, "notes_on_the_results": {"notes": ["Within 1.5 eV of the Fermi level the density of states, per eV and atom and averaged over about 0.1 eV, is highest (1.80) at +1.00 eV. Within 1.5 eV of the Fermi level it is lowest (0.071) at −0.15 eV."]}, "run_times": {"this_property": ["Our DFT code, r²SCAN single point with density of states (4 atoms, 10×10×10 k-mesh, 18×18×18 k-mesh for the density of states): 11 s on 4 vCPUs (AMD EPYC)."]}}